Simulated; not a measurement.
{"material": "amorphous SiO₂/largely crystalline HfO₂ with an oxide layer of 50% Ca and 50% Sc", "family": "dipole layers between amorphous silica and largely crystalline hafnia", "design": {"dopant": "Sc", "codopant": "Ca", "share": 50}, "added_cations_1e14_per_cm2": {"Ca": 3.63, "Sc": 3.63}, "method": "Learned potentials made this structure. NEP89 quenched the two films, and PET-MAD relaxed them, and then, with every mass set to 25 u, melted the middle of the stack at 5000 K, held it at 3200 K for 4.5 ps, cooled it to 1400 K in 9 ps and then to 100 K, and relaxed it. r²SCAN at 500 eV (PAW, Γ point, dipole correction) then relaxed it for up to 12 steps, towards 0.12 eV/Å. Atoms tagged 0 stayed where the potentials put them, and those tagged 2 moved as one body. The undoped stacks' and crystalline oxides' values were calculated beforehand in the DFT code, with the same PAW files. A threshold shift is the vacuum step of a blank, which is the same stack with a layer of HfO₂, less this stack's.", "check_against_measurements": "This method missed its check: for six elements, differences between mean shifts were 0.32 V off, where 0.25 was allowed and predicting no change gives 0.44. That supports a large change's direction, and not its size. The other quantities are unchecked. No measured shift was compared for Ca. Measured with Sc alone, in other stacks: −0.05 V for a whole film of its oxide, with fixed charge taken out (Adachi et al., ECS Transactions 11(4), 157, 2007).", "limits": "There is no silicon channel, gate metal or fixed charge, and the layer was put at the interface by hand. The potentials have no explicit long-range electrostatics. PET-MAD's energies favour large dipoles more than r²SCAN's do, so it probably exaggerates differences between layers. The slab's free faces can set its gap. The melt's height is fixed by an assumed volume for each oxide, which the added thickness mostly repeats.", "note": "This is one small glass. Its step scatters from glass to glass by 0.6 to 1.2 V, depending on the layer, so only the mean of many is a prediction. A state's shares are as the DFT code divides it among the atoms, and another division would give other shares.", "zero_of_the_shifts": "The blank only adds HfO₂ to HfO₂, which should shift nothing, yet its vacuum step lies 0.26 ± 0.05 V from that of the stack with no layer, for an unknown cause. So the zero of these shifts is unsure by about that much, and those from the blank were mostly more negative than the measured ones.", "threshold_shift_of_all_cells_V": {"mean": -0.496, "standard_error": 0.076, "cells": 128, "mean_from_the_stack_with_no_layer": -0.231}, "r2SCAN": {"vacuum_step_hafnia_less_silica_eV": -0.654, "slab_gap_eV": 4.158, "highest_filled_state_shares": {"Si": 0.0, "O": 0.9, "Hf": 0.03, "Ca": 0.0, "Sc": 0.06}, "lowest_empty_state_shares": {"Si": 0.03, "O": 0.49, "Hf": 0.35, "Ca": 0.07, "Sc": 0.06}, "threshold_shift_V": -1.198, "largest_force_left_eV_per_angstrom": 0.09, "dopants": {"Ca": {"effective_coordination_number": 4.47, "oxygen_bond_angstrom": 2.337, "share_of_its_oxygens_on_Si": 0.56, "share_of_its_oxygens_on_Hf": 0.56}, "Sc": {"effective_coordination_number": 5.12, "oxygen_bond_angstrom": 2.08, "share_of_its_oxygens_on_Si": 0.21, "share_of_its_oxygens_on_Hf": 0.84}}, "Si_O_Si_bridges": 43, "oxygens_on_one_Si": 11, "O_O_bonds": 0}, "structure_from_the_learned_potentials": {"cell_angstrom": [10.5, 10.5, 28.0], "elements": "Si Si Si O O O O O Si O O O O O O O O O Si O Si O O O Si O O O O O Si O Si O O Si Si O Si Si Si O O O Si O O O Si O O Si O Si Si O O O O O O O O Si O O O Si Si O Si Si Hf O O Hf Hf O Hf O O O O O O Hf O Hf O Hf Hf O O Hf Hf O O O O Hf O O Hf O O O O Hf Hf Hf O Hf O O O O O Hf O O O O O Hf O Hf Hf O Hf O O O Hf O Hf O O O O O Hf O O O O O O Ca Ca Sc O Sc Ca O O O O Sc Ca Sc O O", "tags": "101000110010010110110100101010110101100011110110011011010001100101011000122122212221121222221212122211121121112211112121112121221111222221211121111111111111111111", "positions_angstrom": [[4.939, 6.64, 10.776], [5.356, 6.507, 5.727], [5.453, 1.696, 9.13], [4.18, 5.397, 5.566], [1.628, 4.806, 5.495], [1.114, 8.47, 7.661], [6.114, 0.604, 10.144], [7.666, 4.062, 11.518], [8.049, 5.33, 5.939], [6.78, 2.412, 8.392], [2.424, 3.312, 11.751], [6.089, 2.103, 5.875], [2.906, 4.525, 7.79], [3.24, 3.854, 18.543], [0.042, 10.028, 5.863], [9.701, 2.767, 11.811], [6.256, 6.236, 11.642], [6.75, 5.894, 5.134], [3.15, 5.529, 9.034], [6.56, 9.16, 11.996], [1.043, 8.726, 6.069], [5.562, 7.767, 9.67], [2.514, 9.02, 5.51], [9.442, 9.755, 8.195], [0.128, 2.094, 9.193], [4.476, 9.098, 7.413], [3.731, 7.253, 11.54], [7.927, 3.803, 6.448], [2.41, 0.679, 11.088], [8.487, 1.21, 6.644], [9.182, 4.088, 10.763], [1.644, 2.571, 9.475], [0.017, 8.71, 8.819], [10.438, 4.958, 11.405], [3.513, 2.834, 5.854], [2.73, 2.184, 10.57], [9.502, 1.213, 11.638], [0.571, 7.324, 5.409], [4.574, 1.642, 6.227], [4.758, 7.742, 8.247], [6.463, 0.243, 11.743], [9.948, 0.925, 10.096], [8.021, 0.75, 12.079], [4.521, 7.139, 14.177], [0.358, 5.767, 5.848], [9.62, 3.32, 9.316], [0.761, 9.145, 10.242], [5.62, 6.753, 7.31], [9.351, 6.058, 8.374], [4.291, 2.387, 10.124], [8.652, 5.391, 9.687], [4.083, 9.208, 5.833], [4.557, 5.328, 9.858], [1.529, 4.782, 11.586], [9.804, 0.37, 7.067], [9.614, 7.46, 9.186], [4.896, 7.964, 5.108], [0.142, 5.61, 7.468], [4.504, 1.344, 7.831], [8.712, 8.959, 17.483], [1.892, 5.498, 12.973], [0.369, 1.413, 7.771], [4.37, 0.25, 5.409], [6.972, 5.06, 12.571], [9.456, 5.36, 5.112], [2.002, 5.396, 10.14], [3.315, 7.041, 8.414], [1.331, 10.005, 11.558], [10.043, 8.39, 16.694], [8.207, 6.273, 7.26], [3.06, 4.377, 6.167], [7.349, 2.369, 6.856], [1.534, 0.261, 15.232], [10.056, 5.202, 22.836], [6.559, 8.009, 22.891], [8.172, 0.014, 18.704], [1.309, 9.16, 22.46], [10.058, 10.452, 22.837], [8.307, 3.91, 22.465], [10.122, 4.295, 15.112], [1.308, 7.69, 21.07], [1.306, 5.166, 20.878], [3.056, 5.202, 22.831], [2.972, 1.635, 14.884], [6.661, 9.277, 15.576], [3.058, 1.326, 21.361], [4.858, 1.442, 17.276], [8.31, 9.159, 22.464], [6.555, 2.76, 22.892], [6.557, 1.323, 21.367], [1.307, 3.91, 22.459], [8.305, 2.439, 21.078], [10.356, 9.293, 15.399], [3.058, 6.576, 21.361], [8.426, 5.061, 18.836], [4.816, 10.416, 20.879], [0.826, 8.612, 17.698], [3.059, 8.012, 22.887], [4.813, 5.166, 20.88], [4.808, 3.91, 22.462], [8.126, 1.353, 17.135], [3.092, 6.314, 19.284], [1.499, 10.353, 18.755], [8.308, 7.689, 21.075], [2.932, 9.302, 15.624], [10.018, 3.755, 18.628], [8.307, 5.163, 20.881], [2.679, 7.715, 16.922], [8.57, 5.498, 15.311], [3.269, 2.762, 16.697], [4.81, 7.69, 21.073], [10.055, 1.324, 21.364], [3.268, 9.179, 18.385], [1.398, 3.535, 16.848], [5.188, 4.01, 16.853], [6.661, 6.407, 19.018], [8.307, 10.414, 20.882], [4.998, 5.601, 15.261], [6.557, 5.2, 22.838], [10.084, 0.613, 19.132], [6.367, 9.328, 18.512], [4.481, 6.676, 17.035], [1.306, 10.415, 20.877], [6.562, 2.658, 17.611], [10.061, 8.012, 22.888], [4.74, 0.008, 18.749], [4.811, 9.16, 22.462], [1.305, 2.439, 21.07], [1.351, 4.82, 18.725], [6.604, 3.89, 19.094], [6.568, 1.24, 19.246], [9.99, 6.255, 19.27], [6.559, 6.574, 21.365], [4.808, 2.441, 21.072], [10.057, 6.575, 21.363], [6.558, 10.45, 22.84], [3.059, 10.453, 22.83], [3.379, 4.257, 15.163], [3.056, 2.762, 22.885], [8.097, 4.086, 16.834], [4.794, 5.284, 18.699], [3.038, 1.073, 19.335], [10.058, 2.762, 22.889], [1.971, 6.996, 15.115], [1.751, 0.932, 17.104], [6.793, 6.268, 15.903], [1.508, 6.024, 17.217], [5.03, 9.398, 14.111], [7.778, 7.713, 10.834], [6.746, 8.022, 17.022], [5.451, 0.916, 12.807], [1.476, 5.088, 15.311], [4.188, 2.741, 13.347], [8.114, 5.856, 13.396], [9.528, 6.909, 16.27], [2.02, 9.182, 12.742], [10.319, 1.424, 15.255], [9.986, 2.83, 16.62], [8.501, 0.086, 15.059], [2.702, 7.346, 13.274], [5.878, 4.442, 13.619], [0.084, 0.234, 12.394]]}, "structure_after_r2SCAN": {"cell_angstrom": [10.5, 10.5, 28.0], "elements": "Si Si Si O O O O O Si O O O O O O O O O Si O Si O O O Si O O O O O Si O Si O O Si Si O Si Si Si O O O Si O O O Si O O Si O Si Si O O O O O O O O Si O O O Si Si O Si Si Hf O O Hf Hf O Hf O O O O O O Hf O Hf O Hf Hf O O Hf Hf O O O O Hf O O Hf O O O O Hf Hf Hf O Hf O O O O O Hf O O O O O Hf O Hf Hf O Hf O O O Hf O Hf O O O O O Hf O O O O O O Ca Ca Sc O Sc Ca O O O O Sc Ca Sc O O", "tags": "101000110010010110110100101010110101100011110110011011010001100101011000122122212221121222221212122211121121112211112121112121221111222221211121111111111111111111", "positions_angstrom": [[5.04, 6.686, 10.752], [5.356, 6.507, 5.727], [5.495, 1.619, 9.111], [4.18, 5.397, 5.566], [1.628, 4.806, 5.495], [1.114, 8.47, 7.661], [6.166, 0.442, 10.002], [7.749, 3.862, 11.302], [8.049, 5.33, 5.939], [6.78, 2.412, 8.392], [2.475, 3.3, 11.688], [6.089, 2.103, 5.875], [2.906, 4.525, 7.79], [3.625, 3.555, 18.233], [0.042, 10.028, 5.863], [9.862, 2.739, 11.785], [6.373, 6.132, 11.525], [6.75, 5.894, 5.134], [3.175, 5.538, 9.025], [6.994, 9.012, 11.83], [1.043, 8.726, 6.069], [5.572, 7.795, 9.636], [2.514, 9.02, 5.51], [9.442, 9.755, 8.195], [0.244, 2.104, 9.171], [4.476, 9.098, 7.413], [3.917, 7.378, 11.598], [7.927, 3.803, 6.448], [2.364, 0.679, 11.074], [8.487, 1.21, 6.644], [9.315, 4.041, 10.727], [1.778, 2.547, 9.373], [0.017, 8.71, 8.819], [10.511, 4.957, 11.436], [3.513, 2.834, 5.854], [2.776, 2.157, 10.54], [9.545, 1.206, 11.566], [0.571, 7.324, 5.409], [4.574, 1.642, 6.227], [4.758, 7.742, 8.247], [6.618, 0.055, 11.561], [10.082, 0.928, 10.06], [8.023, 0.867, 11.901], [4.716, 6.836, 14.076], [0.358, 5.767, 5.848], [9.752, 3.333, 9.283], [0.786, 9.086, 10.244], [5.62, 6.753, 7.31], [9.351, 6.058, 8.374], [4.376, 2.28, 10.19], [8.751, 5.377, 9.713], [4.083, 9.208, 5.833], [4.558, 5.355, 9.882], [1.622, 4.784, 11.558], [9.804, 0.37, 7.067], [9.628, 7.456, 9.18], [4.896, 7.964, 5.108], [0.142, 5.61, 7.468], [4.504, 1.344, 7.831], [9.184, 8.666, 17.259], [2.095, 5.522, 12.885], [0.369, 1.413, 7.771], [4.37, 0.25, 5.409], [7.089, 4.89, 12.334], [9.456, 5.36, 5.112], [2.003, 5.406, 10.1], [3.315, 7.041, 8.414], [1.314, 9.989, 11.531], [10.464, 8.057, 16.414], [8.207, 6.273, 7.26], [3.06, 4.377, 6.167], [7.349, 2.369, 6.856], [1.918, -0.063, 14.822], [10.51, 4.933, 22.474], [7.013, 7.74, 22.529], [8.624, -0.234, 18.357], [1.763, 8.891, 22.098], [10.512, 10.183, 22.475], [8.76, 3.641, 22.103], [10.477, 4.039, 14.783], [1.762, 7.421, 20.708], [1.76, 4.897, 20.516], [3.51, 4.934, 22.469], [3.304, 1.359, 14.55], [7.18, 8.892, 15.278], [3.512, 1.058, 20.999], [5.285, 1.124, 16.896], [8.764, 8.89, 22.102], [7.008, 2.491, 22.53], [7.011, 1.054, 21.004], [1.761, 3.641, 22.097], [8.759, 2.17, 20.716], [10.706, 8.976, 15.121], [3.512, 6.308, 20.999], [8.831, 4.804, 18.476], [5.27, 10.147, 20.517], [1.248, 8.289, 17.413], [3.512, 7.744, 22.525], [5.267, 4.898, 20.518], [5.262, 3.641, 22.1], [8.546, 1.074, 16.761], [3.544, 6.073, 18.95], [1.934, 10.077, 18.398], [8.762, 7.42, 20.713], [3.333, 8.903, 15.155], [10.359, 3.438, 18.269], [8.761, 4.894, 20.519], [3.074, 7.391, 16.684], [8.908, 5.219, 14.981], [3.601, 2.404, 16.393], [5.264, 7.422, 20.711], [10.509, 1.055, 21.002], [3.707, 8.907, 17.996], [1.74, 3.18, 16.554], [5.558, 3.695, 16.547], [7.131, 6.148, 18.623], [8.761, 10.145, 20.52], [5.315, 5.281, 15.045], [7.011, 4.931, 22.476], [10.535, 0.38, 18.761], [6.815, 9.06, 18.159], [4.856, 6.339, 16.781], [1.76, 10.147, 20.515], [6.966, 2.38, 17.265], [10.515, 7.743, 22.525], [5.185, -0.277, 18.391], [5.265, 8.891, 22.1], [1.759, 2.17, 20.708], [1.702, 4.451, 18.42], [7.035, 3.613, 18.75], [6.998, 0.973, 18.884], [10.45, 5.936, 18.912], [7.013, 6.305, 21.003], [5.262, 2.172, 20.71], [10.511, 6.306, 21.001], [7.012, 10.181, 22.478], [3.513, 10.184, 22.468], [3.688, 3.962, 14.892], [3.51, 2.494, 22.523], [8.461, 3.784, 16.446], [5.172, 4.962, 18.375], [3.481, 0.798, 18.964], [10.512, 2.493, 22.527], [1.957, 6.833, 15.007], [2.234, 0.574, 16.732], [7.144, 5.945, 15.593], [1.993, 5.649, 16.955], [5.468, 9.062, 13.938], [8.31, 7.36, 11.212], [7.294, 7.674, 16.779], [5.545, 0.56, 12.643], [1.815, 4.828, 15.037], [4.453, 2.498, 13.061], [8.312, 5.695, 13.07], [9.796, 6.593, 16.063], [2.022, 9.259, 12.774], [10.751, 1.12, 14.943], [10.327, 2.53, 16.272], [8.919, -0.22, 14.735], [2.894, 7.42, 13.365], [6.106, 4.175, 13.389], [-0.02, 0.095, 12.326]]}, "run_times": ["melt and quench of 2 cells with the learned potential PET-MAD, 64 runs (162 atoms): 2,606 to 8,072 s each on 4 vCPUs (AMD EPYC, Intel Xeon).", "r²SCAN relaxation, 128 runs (162 atoms): 84 to 991 s each on 16 vCPUs (AMD EPYC, Intel Xeon).", "HSE06 single point, 4 runs (162 atoms): 425 to 813 s each on 16 vCPUs (AMD EPYC, Intel Xeon)."]}